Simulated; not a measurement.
{"formula": "Sc4SbTeSe2", "space_group": "P2/m", "property": "Mössbauer parameters", "of": {"nucleus": "121Sb"}, "method": {"name": "r²SCAN", "program": "dft", "known_error": "In our tests its isomer shifts missed 16 measured ones by 0.5 mm/s on average, and its quadrupole couplings missed 83 measured ones of various elements, three of them Sb's, by 10% in the median."}, "notes": ["The parameters are for atoms at rest. Velocities are for the γ ray of 37.13 keV. The coupling is eQVzz, for the ground level's tabulated quadrupole moment Q of −543 mb (Stone, IAEA, INDC(NDS)-0833, 2021).", "The isomer shift is against InSb, from the density at the nucleus by a straight line that is fitted to the measured shifts of 16 sites. In our tests that line put InSb itself at +0.47 mm/s, and not at zero. How well it ranks similar crystals hasn't been tested.", "Spin–orbit coupling is left out, which can move the gradients at and beside Sb and Te. In our tests it moved some heavy elements' by next to nothing, and Bi's in Bi₂Se₃ by over half."], "caution": "Some of these results are doubtful; see the notes after them.", "values": {"sites": {"Sb": {"isomer_shift_mm_per_s": 1.56, "quadrupole_coupling_mm_per_s": 0.26, "Vzz_1e21_V_per_m2": -0.6, "asymmetry": 0.23, "Vzz_axis": "at 47° to its shortest bond (to Sc)"}}}, "structure": {"cell": {"a": 6.941, "b": 3.99, "c": 6.976, "beta": 109.22}, "sites": [["Sc", "2m", 0.2316, 0, 0.7203], ["Sc", "2n", 0.2481, 0.5, 0.2713], ["Sb", "1a", 0, 0, 0], ["Te", "1e", 0.5, 0.5, 0], ["Se", "1f", 0, 0.5, 0.5], ["Se", "1g", 0.5, 0, 0.5]], "relaxed_in": "r²SCAN", "starting_structure": "a calculated one from the Alexandria database"}, "ground_state": {"method": "r²SCAN", "program": "dft", "energy_above_hull_meV_per_atom": 49, "magnetic_order": "none"}, "notes_on_the_results": {"notes": ["At Sb, a coarser mesh of k-points changes the quadrupole coupling by 0.02 mm/s.", "By Löwdin's projections, Sb's valence shell holds 1.59 s and 4.13 p electrons, of which the p orbital along the axis of Vzz holds 1.39 electrons, and the two across it 1.37 each on average. These counts move charge from anions to cations, so they compare only between sites with like neighbours, and to about 0.03 electron. In our tests an imbalance of under 0.2 electron followed the gradient poorly. In a few test crystals an s electron was worth about −19 mm/s of shift, and a p electron +1."]}, "run_times": {"this_property": ["r²SCAN single point with electric field gradients, 2 runs (8 atoms): 18 s (1,008 k-points) and 40 s (2,200 k-points) on 16 vCPUs (AMD EPYC).", "r²SCAN single point (8 atoms, 480 k-points): 18 s on 16 vCPUs (AMD EPYC).", "Together these used 20 vCPU-minutes."]}}